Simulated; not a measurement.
{"formula": "Na2PtH6", "space_group": "Fm-3m", "property": "point defect", "of": {"defect": "Cd on Na's site"}, "method": {"name": "r²SCAN supercell at one k-point, searched from several starting structures in PBEsol, corrected for its size, and set against HSE06's band edges", "program": "VASP 6.6.1, with our DFT code for the band edges and the permittivity, and pydefect 0.10.1 for the correction"}, "notes": ["Charges from +1 to −1 were calculated, in a supercell of 72 atoms whose images lie 10.3 Å apart. There, at one mean-value k-point, away from Γ, VASP relaxed eleven defect structures with PBEsol, and then, with r²SCAN, the best at each charge that the defect held. A relaxation stops, often at its first step in the second functional, once it is predicted to gain under 4 meV more in the first or 8 meV in the second, and that gain is counted. One that runs out of steps may have up to 50 meV left. The size correction (after Kumagai and Oba) uses a static permittivity of 6.6.", "Only the nearest neighbours are listed, so longer bonds may be left out. In such a compound of Pt, HSE06's gap may be too wide as well as too narrow, and the levels' depths err with it. The edges' error also passes into the formation energies of charged states, and of those with a shallow or localised carrier.", "The remaining notes are on the crystal's structure and ground state.", "The gap in r²SCAN is typically 20 to 30% too narrow, by our tests.", "With spin–orbit coupling a gap in r²SCAN is usually too narrow, so it needn't be nearer the real one than the gap without."], "caution": "Some of these results are doubtful; see the notes after them.", "values": {"host_band_gap_eV": 4.61, "stable_charges": [1, 0], "further_charges_may_be_stable": true, "transition_levels": [{"charges": "+1/0", "above_valence_band_eV": 3.65, "below_conduction_band_eV": 0.96, "kind": "electron localised at the defect"}], "formation_energy_with_fermi_level_at_valence_band_top_eV": {"+1": -1.07, "0": 2.57, "-1": 7.97}, "formation_energy_with_fermi_level_in_mid_gap_eV": 1.23, "growth_for_these_energies": {"chemical_potentials_from_elements_at_0_K_eV": {"Cd": -0.07, "Na": -0.29}, "in_equilibrium_with": ["solid Na₂PtH₄ from the Materials Project", "solid PtCd₂ (structure by analogy)"]}, "unpaired_electrons": {"+1": 0, "0": 1}, "capture_of_a_carrier": {"charge_before": 0, "captures": "hole", "zero_phonon_line_eV": 3.65, "relaxation_energy_eV": 0.97, "mean_phonon_energy_meV": 40, "huang_rhys_factor": 24.6, "classical_barrier_to_nonradiative_capture_eV": 1.83, "emission_peak_if_radiative_eV": 2.67, "emission_width_at_300_K_eV": 0.58}}, "structure": {"cell": {"a": 7.266}, "sites": [["Na", "8c", 0.25, 0.25, 0.25], ["Pt", "4a", 0, 0, 0], ["H", "24e", 0.2251, 0, 0]], "relaxed_in": "r²SCAN", "starting_structure": "a calculated one from the Materials Project"}, "ground_state": {"method": "r²SCAN", "program": "our DFT code", "energy_above_hull_meV_per_atom": 0, "magnetic_order": "none"}, "notes_on_the_results": {"notes": ["Aligned by the mean electrostatic potential, HSE06's valence-band top lies 0.38 eV below r²SCAN's, and its conduction-band bottom 0.27 eV above r²SCAN's, whose gap is 3.95 eV with the supercell's settings. These values leave out spin–orbit coupling, which narrows the ground state's gap by 0.15 eV. Unless it is said below, a deep level stays put while those edges move, so its depth changes by that edge's shift.", "At the level (+1/0) the electron is localised on a single Cd (one with 12 H neighbours). Its energy is taken from the orbital that it fills, in the distorted cell with that orbital empty, since r²SCAN would spread it out, and moves with the conduction-band bottom from r²SCAN to HSE06. It isn't known whether the defect can turn negative, since no starting structure put a second electron into the first one's distortion.", "At a charge of +1, it has 12 H at 2.49 to 2.54 Å and 4 Pt at 2.99 Å, where Na had 12 H at 2.58 Å and 4 Pt at 3.15 Å. At a charge of 0 the defect has the localised electron. 53% of its orbital is on one Cd, with 13% in all on two Pt nearby. The Cd's 12 bonds to H, of 2.49 to 2.54 Å, lengthen by between 0.08 and 0.23 Å.", "At a charge of −1 it or the atoms near it can rearrange, but the best such structure that was found misses being stable by 0.79 eV where it comes nearest: it has 8 H at 2.31 to 2.80 Å, where Na had 12 H at 2.58 Å (of which 4 H are now 2.83 to 2.90 Å away), and lies 0.3 Å off the site.", "By these energies the crystal can't form from H₂ at 1000 K and 1 bar (−0.71 eV for H), so the growth that needs the least of that gas is taken, whether or not it is the best.", "At a charge of 0 the defect can capture a hole from the valence-band top, which frees 3.65 eV. The atoms then move, by 6.0 amu^½ Å in mass-weighted distance, and give 0.97 eV to phonons, so the emission peaks at 2.67 eV. Of that relaxation, 0.40 eV is the correction for the cell's size, mostly for the ions' polarisation beyond it. The motion and its forces are only those within the cell. By the forces that set off that motion, the phonons' mean energy is 40 meV, and so the Huang–Rhys factor is 25. That makes the band 0.46 eV wide at half its height in the cold, and 0.58 eV at 300 K. The two states' parabolas cross 1.8 eV up, which is the classical barrier to capture without light. Any error in HSE06's gap passes into these energies. Stiff modes rule the phonons' mean energy, so the Huang–Rhys factor is a lower bound. The hole is taken from its band's edge, though by this method it first traps itself in this crystal, by 1.07 eV, which would lower the zero-phonon line by as much. In our tests in GaN, this method's emission peaks were 0.15 to 0.9 eV too low.", "With the Fermi level less than 1.07 eV above the valence-band top its energy is below zero, so it would form until it had pushed the Fermi level back."], "on_the_method": {"known_error": "Twenty donors' levels were 0.15 eV from measured ones on average, but the seven deeper than 0.1 eV were 0.4 off and the worst 1.4; formation energies were 0.5 eV off for Schottky and Frenkel pairs, nearly all in halides, and a like calculation of neutral oxygen vacancies was 0.8 eV off."}}, "run_times": {"this_property": ["Our DFT code, r²SCAN single point (9 atoms, 5×5×5 k-mesh): 3 s on 4 vCPUs (Intel Xeon 6975P-C).", "Our DFT code, HSE06 single point with band energies (9 atoms, 4×4×4 k-mesh, bands at 1 k-point): 6 s on 16 vCPUs (Intel Xeon).", "Our DFT code, r²SCAN single point with band energies (9 atoms, 6×6×6 k-mesh, bands at 4 k-points): 5 s on 4 vCPUs (Intel Xeon).", "Our DFT code, r²SCAN DFPT Γ-point phonons, permittivity and Born charges with their ground state (9 atoms, 5×5×5 k-mesh, further k-points of its own for the field's response): 14 s on 4 vCPUs (Intel Xeon).", "pydefect, finite-size charge corrections, 14 runs: 2 to 3 s each on 4 vCPUs (AMD EPYC), summing to 40 s.", "Its runs, timed or not, include those on the perfect crystal, and any on an element, but not those behind its hull of competing phases."]}}